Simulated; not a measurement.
{"formula": "CaAl2O(BO3)2", "space_group": "R32", "property": "band gap under pressure", "method": {"name": "r²SCAN, from cells of slightly less and more volume with the shape and atoms relaxed, at 0 K", "program": "dft", "known_error": "In our tests of r²SCAN on nine mostly stiff crystals without moments, the gap's dE/d ln V was on average 1.0 eV from the measured one and its dE/dP 7 meV per GPa, though a soft crystal's error per GPa can be many times that."}, "notes": ["The remaining notes are on the crystal's structure and ground state.", "The gap in r²SCAN is typically 20 to 30% too narrow, by our tests."], "caution": "Some of these results are doubtful; see the notes after them.", "structure": {"cell": {"a": 4.802, "c": 23.599}, "sites": [["Ca", "3a", 0, 0, 0], ["Al", "6c", 0, 0, 0.4289], ["B", "6c", 0, 0, 0.2675], ["O", "3b", 0, 0, 0.5], ["O", "18f", 0.0314, 0.4011, 0.9362]], "relaxed_in": "r²SCAN", "starting_structure": "a calculated one from the Open Quantum Materials Database"}, "values": {"gap_slope_with_pressure_meV_per_GPa": 31.5, "gap_slope_with_log_volume_eV": -3.36, "least_direct_gap_slope_with_log_volume_eV": -3.45, "hydrostatic_bulk_modulus_GPa": 107}, "ground_state": {"method": "r²SCAN", "program": "dft", "energy_above_hull_meV_per_atom": 28, "band_gap_eV": 5.38, "magnetic_order": "none"}, "notes_on_the_results": {"notes": ["With 2% less and more volume (steps of 0.02 in ln V), and the shape and atoms relaxed, the pressure changes by +2.23 and −2.04 GPa, which is a bulk modulus of 107 GPa. Each 1% of volume changes a by 0.31% and c by 0.39%.", "The r²SCAN gap changes by +66 meV when squeezed and by −69 meV when stretched, so dE/d ln V is −3.36 eV and dE/dP is 31.5 meV per GPa.", "The least direct gap changes by +68 meV when squeezed and by −70 meV when stretched, so its dE/d ln V is −3.45 eV and its dE/dP is 32.4 meV per GPa.", "Its elastic constants give a hydrostatic bulk modulus of 100 GPa instead, so the modulus and any slopes are rough.", "The remaining notes are on the crystal's structure and ground state.", "Another structure of this formula, one from the Materials Project in space group R-3c, lies 8 meV per atom below the crystal."]}, "run_times": {"this_property": ["r²SCAN relaxation in a fixed cell, 5 runs (12 atoms, 256 k-points): from 4 s (2 steps) to 19 s (5 steps) on 16 vCPUs, summing to 41 s.", "r²SCAN single point with band energies, 3 runs (12 atoms, 64 k-points, bands at 26 k-points): 5 s each on 4 vCPUs (AMD EPYC), summing to 15 s.", "Together these used 12 vCPU-minutes."]}}